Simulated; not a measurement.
{"property": "adsorption energy", "adsorbate": "Mo(CO)6", "adsorbate_name": "hexacarbonylmolybdenum", "adsorbate_formula": "C6MoO6", "surface": "TiN(111), with a full layer of NH in the places of the next N", "series": ["Adsorption of the metal carbonyls on TiN(111), with a full layer of NH in the places of the next N, changing the metal", "Adsorption of compounds of Mo on TiN(111), with a full layer of NH in the places of the next N, changing the ligands", "Adsorption of Mo(CO)6 on NHx-ended nitrides, changing the nitride", "Adsorption of Mo(CO)6 on TiN(111), changing how the surface is ended"], "definition": "The energy of the slab with one adsorbate, less those of the relaxed clean slab and the free adsorbate, so that a negative one means binding. It has no zero-point, thermal or spin–orbit term.", "method": "Plane-wave PAW DFT, with a dipole correction and Gaussian smearing of 0.2 eV, extrapolated to none. r²SCAN+rVV10 relaxed the slabs at a cutoff of 570 eV with a shifted 2×2 mesh, and their energies are single points with a shifted 3×3 mesh. rev-vdW-DF2 and vdW-DF2 each relaxed the lowest structure and its references again, with no search of its own (so a looser form may be lower in it) and with the slab scaled to its own lattice, at 510 eV (570 for vdW-DF2). The free adsorbate is in a box, at Γ with 0.01 eV of smearing, relaxed from a conformer that the learned potential OrbMol chose. The DFT code's cutoffs are the middle of a smooth edge, and its single points have its search for lower electronic states. The slab's runs have no spin, and that with the adsorbate was tested for a magnetic state.", "slab": "The slab was cut from the bulk crystal, with 7 atomic layers, of which 4 are Ti. The lowest 3 are held at the bulk's places. A held layer of O covers its back. Its cell has 48 Ti, 48 N, 12 H and 12 O, and one adsorbate on one side, which is 1.08 per nm².", "search": "The learned potential PET-MAD with D3 and another learned potential proposed poses from 240 starts and 64 further moves. DFT took a few steps in 10 trials, and went on to relax 4. The search was for the whole molecule, and didn't look for its reactions, whose products may lie much lower. Starts were put in contact, so a barrier may lie between the gas and a structure here.", "known_errors": "This sort of face wasn't checked against measurements. On others r²SCAN+rVV10 mostly bound small adsorbates too strongly, with mean errors of 23% for atoms, radicals and CO on bare metals, 31% for other molecules there and 41% on bare conducting compounds. Against the RPA on its own structures, on Cu, Ru, Mo and TiN, r²SCAN+rVV10 bound molecules more strongly by 0.42 eV on average (44%, in 38 cases), and atoms and radicals by 0.45 eV (12%, in 17). rev-vdW-DF2 did so by 21% and 13%. In 70 random cases, two searches that were at least as thorough as this one differed by over 0.05 eV in five (by up to 1.2 eV, or about 50%), and in a sixth only one of them found a minimum with the molecule whole. So a lower structure is missed in a few per cent or more. In 25 cases, 1.3 to 2 times the area moved the energy by 0.02 eV on average (1%), and 0.19 at most. On ten metallic faces two more held layers moved CO's and O's energies by 0.06 eV on average (2%), and by 0.13 at most.", "notes": ["The full, ordered layer is an idealised ending."], "adsorption_energy_eV": {"r²SCAN+rVV10": -0.45, "rev-vdW-DF2": -0.37, "vdW-DF2": -0.42}, "agreement": "The 3 functionals agree on the sign. They span 0.08 eV, or 18% of r²SCAN+rVV10's value.", "in_r²SCAN+rVV10": {"geometry": {"about": "A bond here is a distance within 0.4 Å of the sum of two covalent radii, or 0.3 Å with H.", "binding": "No atom of it is within bonding distance of the surface, and it has no ordinary hydrogen bond.", "pair_that_comes_nearest_to_a_bond_ang": {"adsorbate O to surface H": 2.4}, "height_of_its_lowest_O_over_the_outermost_N_ang": 2.95, "largest_move_in_the_slab_but_for_H_ang": {"N": 0.01}, "shortest_distance_to_its_periodic_images_ang": 6.1}, "parts_of_the_energy_eV": {"straining_the_slab": 0.01, "straining_the_adsorbate": 0.02, "between_its_periodic_images_without_the_slab": -0.01, "joining_the_two_in_those_shapes": -0.47}, "rVV10's_term_within_the_whole_eV": -0.37, "bader_charges_e": {"net_on_the_adsorbate's_atoms": -0.13}, "dipole_of_the_free_adsorbate_debye": 0.0, "work_function_clean_and_covered_eV": [2.49, 3.03], "structure": {"about": "In Å, from the slab's nearest atom, with z along the outward normal.", "cell_ang": [[10.347, 0.0, 0.0], [-5.174, 8.961, 0.0], [0.0, 0.0, 31.0]], "adsorbate": ["Mo -0.22 2.94 3.67", "C -1.92 2.96 2.52", "O -2.91 2.98 1.94", "C 0.67 4.43 2.56", "O 1.19 5.27 1.99", "C 0.67 1.48 2.54", "O 1.20 0.64 1.97", "C -1.08 4.38 4.85", "O -1.57 5.18 5.52", "C -1.08 1.49 4.83", "O -1.56 0.68 5.49", "C 1.42 2.93 4.90", "O 2.33 2.92 5.59"], "nearest_atoms_of_the_slab": ["H 0.00 0.00 0.00", "H 0.00 6.02 0.00", "H -2.64 1.52 0.00", "H -2.64 4.51 0.00", "H 2.57 4.53 0.01", "H 2.57 1.49 0.01", "H -5.17 3.01 0.01", "H -0.02 3.01 0.02", "H 2.56 -1.45 0.01", "H 2.56 7.48 0.01", "N -0.01 0.03 -1.01", "N -2.60 1.53 -1.01", "N -0.01 6.01 -1.01", "N -2.60 4.52 -1.01", "N 2.57 4.52 -1.01", "N 2.57 1.53 -1.01", "N -5.19 3.02 -1.01", "N -0.01 3.02 -1.00", "N 2.57 -1.46 -1.01"]}}, "as_the_other_functionals_relaxed_it": {"rev-vdW-DF2": {"lattice_longer_by_percent": 0.1, "distance_from_its_O_to_H_ang": 2.49}, "vdW-DF2": {"lattice_longer_by_percent": 2.5, "distance_from_its_O_to_H_ang": 2.49}}, "orbital_levels_from_the_vacuum_eV": {"about": "An empty level within 1.2 eV of the vacuum is left out.", "r²SCAN+rVV10": {"free_adsorbate": {"highest_filled": -6.56, "lowest_empty": -2.65}}}, "runs_below": "They are those on the slab with its adsorbate, and any that ran out of memory. The references' had like inputs, and are left out with their warnings. The first steps were stopped after six on purpose, which the DFT code can call a failure.", "run_times": ["relaxations with a learned potential, and not DFT (133 atoms): 50 s on one shared H100.", "search for poses with the learned potential PET-MAD-S 1.6.0 and D3 (133 atoms): 1,245 s on 16 vCPUs (AMD EPYC).", "r²SCAN+rVV10 first steps from several poses in the DFT code, 3 runs (133 atoms): 523 to 974 s each on 8 vCPUs (AMD EPYC).", "r²SCAN+rVV10 relaxation, 4 runs (133 atoms): 112 to 808 s each on 8 vCPUs (AMD EPYC).", "r²SCAN+rVV10 single point (133 atoms): 1,578 s on 16 vCPUs (AMD EPYC).", "r²SCAN+rVV10 single point, 2 runs (133 atoms): 826 to 904 s each on 8 vCPUs (AMD EPYC).", "run in the DFT code that needed more memory: 398 s on 8 vCPUs (AMD EPYC).", "rev-vdW-DF2 relaxation (133 atoms): 673 s on 8 vCPUs (AMD EPYC).", "rev-vdW-DF2 single point (133 atoms): 160 s on 8 vCPUs (AMD EPYC).", "vdW-DF2 relaxation (133 atoms): 862 s on 8 vCPUs (AMD EPYC).", "vdW-DF2 single point (133 atoms): 98 s on 16 vCPUs (AMD EPYC)."]}